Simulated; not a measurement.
{"formula": "Ba2Ca2BiSbSe", "space_group": "I4mm", "property": "phonon spectrum", "method": {"name": "harmonic phonons by finite displacements in r²SCAN+rVV10", "program": "Our DFT code for the forces and phonopy 4.13 for the interpolation, with our own scripts for the force constants and sums", "known_error": "In our tests of r²SCAN, 11 of 136 crystals with a measured structure had an imaginary mode, and in 7 crystals whose lowest mode was at 20i to 73i cm⁻¹, VASP's lay within 9 cm⁻¹ of it."}, "notes": ["The force constants are from frozen waves at 4 distinct wavevectors, on a superlattice that is at least 10 Å across.", "The LO–TO splitting is from Born charges and ε∞ found by perturbation theory in our DFT code with r²SCAN.", "The optical frequencies at Γ are without the shift of the longitudinal modes.", "The zone's boundary is listed only where a wave doubles the cell.", "The dispersion's lines are in the reciprocal axes of the conventional cell, and run from Γ up to the wave that doubles the primitive cell. A point with * is interpolated, which is least sure for the lowest branches, and can make a real mode imaginary. At ζ = 0 the longitudinal modes have their shift for that direction.", "A negative frequency is an imaginary one.", "Wavevectors q are in the reciprocal axes of the conventional cell.", "The vibrations are calculated without spin–orbit coupling, which can shift them with such heavy atoms.", "The remaining notes are on the crystal's structure and ground state.", "The ground state's two gaps alone don't show whether spin–orbit coupling has inverted the bands.", "Without spin–orbit coupling, the gap in r²SCAN+rVV10 of a compound of Pb, Bi or Po can be far wider than the real one, as it is in PbTe and Bi₂Te₃.", "With spin–orbit coupling a gap in r²SCAN+rVV10 is usually too narrow, unless the bands are inverted, so it needn't be nearer the real one than the gap without."], "caution": "Some of these results are doubtful; see the notes after them.", "structure": {"cell": {"a": 5.356, "c": 18.148}, "sites": [["Ba", "2a", 0, 0, 0], ["Ba", "2a", 0, 0, 0.3531], ["Ca", "4b", 0, 0.5, 0.1739], ["Bi", "2a", 0, 0, 0.8029], ["Sb", "2a", 0, 0, 0.5504], ["Se", "2a", 0, 0, 0.1766]], "relaxed_in": "r²SCAN+rVV10", "starting_structure": "a calculated one from the Open Quantum Materials Database"}, "values": {"has_imaginary_modes": true, "most_imaginary_frequency_cm-1": -68, "most_imaginary_at": "q = (1/2, 1/2, 0)", "highest_frequency_cm-1": 349, "optical_frequencies_at_gamma_cm-1": [37, 37, 49, 49, 56, 56, 71, 71, 75, 79, 97, 99, 99, 103, 121, 145, 343, 343], "highest_longitudinal_frequency_at_gamma_cm-1": 349, "frequencies_at_zone_boundary_cm-1": {"q = (1/2, 1/2, 0)": [-68, -8, 32, 46, 52, 53, 54, 59, 70, 71, 73, 86, 87, 90, 102, 137, 156, 206, 207, 283, 338], "q = (0, 0, 1)": [24, 24, 31, 31, 49, 49, 55, 55, 61, 66, 72, 72, 74, 76, 100, 100, 126, 143, 153, 343, 343], "q = (1/2, 0, 1/2)": [33, 40, 45, 46, 46, 57, 58, 59, 66, 71, 81, 82, 88, 91, 103, 105, 121, 141, 209, 312, 342]}, "dispersion_cm-1": {"(ζ, 0, 0)": {"ζ = 0": [0, 0, 0, 37, 47, 49, 49, 56, 57, 71, 75, 79, 94, 97, 99, 103, 121, 124, 145, 342, 349], "ζ = 1/4*": [27, 28, 42, 42, 45, 51, 53, 54, 64, 75, 76, 80, 94, 95, 102, 114, 117, 143, 155, 335, 342], "ζ = 1/2*": [31, 40, 45, 46, 51, 54, 56, 59, 69, 71, 82, 82, 88, 90, 99, 113, 118, 141, 209, 312, 342], "ζ = 3/4*": [21, 34, 38, 49, 51, 53, 57, 58, 64, 70, 75, 77, 83, 88, 96, 121, 131, 142, 154, 333, 342], "ζ = 1": [24, 24, 31, 31, 49, 49, 55, 55, 61, 66, 72, 72, 74, 76, 100, 100, 126, 143, 153, 343, 343]}, "(ζ, ζ, 0)": {"ζ = 0": [0, 0, 0, 37, 47, 49, 49, 56, 57, 71, 75, 79, 94, 97, 99, 103, 121, 124, 145, 342, 349], "ζ = 1/8*": [20, 27, 33, 39, 48, 51, 53, 54, 62, 65, 77, 80, 95, 100, 110, 111, 117, 130, 143, 336, 348], "ζ = 1/4*": [-11, 35, 38, 39, 46, 47, 49, 55, 63, 72, 77, 86, 92, 102, 108, 133, 140, 146, 159, 320, 345], "ζ = 3/8*": [-58, 18, 35, 46, 47, 52, 53, 58, 69, 71, 75, 88, 89, 94, 103, 138, 149, 186, 193, 297, 340], "ζ = 1/2": [-68, -8, 32, 46, 52, 53, 54, 59, 70, 71, 73, 86, 87, 90, 102, 137, 156, 206, 207, 283, 338]}, "(0, 0, ζ)": {"ζ = 0": [0, 0, 0, 37, 37, 49, 49, 56, 56, 71, 71, 75, 83, 99, 99, 102, 106, 145, 154, 342, 342], "ζ = 1/4*": [8, 8, 18, 36, 36, 49, 49, 56, 56, 71, 71, 75, 81, 96, 99, 99, 112, 144, 154, 343, 343], "ζ = 1/2*": [15, 15, 35, 35, 36, 49, 49, 56, 56, 72, 72, 75, 76, 89, 99, 99, 119, 144, 154, 343, 343], "ζ = 3/4*": [21, 21, 32, 32, 49, 49, 51, 55, 55, 70, 72, 72, 74, 81, 100, 100, 124, 143, 153, 343, 343], "ζ = 1": [24, 24, 31, 31, 49, 49, 55, 55, 61, 66, 72, 72, 74, 76, 100, 100, 126, 143, 153, 343, 343]}}, "density_of_states": {"bin_width_cm-1": 20, "percent_of_modes": [2, 10, 25, 16, 12, 9, 6, 6, 1, 2, 2, 0, 0, 0, 1, 2, 2, 5], "percent_imaginary": 1.9}, "mean_frequency_cm-1": null, "zero_point_energy_meV_per_atom": null, "vibrational_entropy_J_per_K_mol_atoms": null, "isochoric_heat_capacity_J_per_K_mol_atoms": null}, "ground_state": {"method": "r²SCAN+rVV10", "program": "our DFT code", "energy_above_hull_meV_per_atom": 55, "magnetic_order": "none"}, "notes_on_the_results": {"notes": ["There are imaginary modes at 1 of the 4 wavevectors that were calculated. The lowest calculated mode is 68i cm⁻¹ at q = (1/2, 1/2, 0). It has 100% of its kinetic energy on Ca, and moves the atoms mostly perpendicular to c. Ca moves furthest. So the crystal would distort at 0 K, unless zero-point motion prevents it. Heat can make such a structure stable, which harmonic phonons can't show.", "The sums over the modes don't count as values, since they need every mode to be real. With every imaginary mode, which is 1.9% of all, taken as a real one of the same size, the sums over the zone give a mean frequency of 104 cm⁻¹, a zero-point energy of 19.3 meV per atom, and at 298 K an entropy of 49.0 and a heat capacity of 24.1 J/(K·mol of atoms). The lowest gap in the spectrum runs from 209 to 283 cm⁻¹."]}, "run_times": {"this_property": ["Our DFT code, r²SCAN+rVV10 single point (7 atoms, 256 k-points): 14 s on 4 vCPUs (AMD EPYC).", "Our DFT code, r²SCAN+rVV10 single point, 39 runs: from 10 s (7 atoms, 256 k-points) to 81 s (14 atoms, 128 k-points) on 16 vCPUs, summing to 21 min.", "Our DFT code, r²SCAN DFPT permittivity and Born charges with their ground state (7 atoms, 100 k-points, 8×8×8 k-mesh for the density and further k-points of its own for the field's response): 59 s on 16 vCPUs (Intel Xeon).", "phonopy, phonon spectrum and thermal properties from given force constants (7 atoms): 2 s on 4 vCPUs (Intel Xeon).", "phonopy, phonon density of states from given force constants (7 atoms): 2 s on 4 vCPUs (Intel Xeon).", "phonopy, phonon dispersion from given force constants (7 atoms): 1 s on 4 vCPUs (Intel Xeon).", "Together these used 5.9 vCPU-hours."]}}